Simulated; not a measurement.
{"formula": "Y6Mg2C", "space_group": "C2/m", "property": "plasma frequency and Fermi velocity", "method": {"name": "r²SCAN", "program": "The DFT code and BoltzTraP2 26.3.1", "known_error": "In our tests on 28 metals, its plasma frequencies missed the measured ones by 13% in the median and were mostly too high, most of all in the magnets Fe and FeSn, at 1.7 and 2.6 times the measured."}, "notes": ["BoltzTraP2 interpolated the bands from 5110 irreducible k-points. The sums over the Fermi surface are at 300 K, without spin–orbit coupling. The plasma frequency is Drude's, unscreened. All electrons are taken to have one mean free path λ, which isn't calculated. Correlations that make electrons heavier are left out."], "structure": {"cell": {"a": 12.21, "b": 7.086, "c": 7.066, "beta": 125.31}, "sites": [["Y", "4i", 0.2433, 0, 0.2866], ["Y", "8j", 0.0216, 0.2434, 0.7788], ["Mg", "4i", 0.2506, 0, 0.7517], ["C", "2a", 0, 0, 0]], "relaxed_in": "r²SCAN", "starting_structure": "a calculated one from the Alexandria database"}, "values": {"plasma_frequency_eV": 1.0, "rms_fermi_velocity_1e5_m_per_s": 1.73, "resistivity_times_mean_free_path_1e-16_ohm_m2": 91.9, "lowest_plasma_frequency_eV": 0.77, "highest_plasma_frequency_eV": 1.25, "resistivity_times_mean_free_path_along_best_axis_1e-16_ohm_m2": 64.0, "resistivity_times_mean_free_path_along_worst_axis_1e-16_ohm_m2": 143}, "ground_state": {"method": "r²SCAN", "program": "dft", "energy_above_hull_meV_per_atom": 8, "magnetic_order": "none"}, "notes_on_the_results": {"notes": ["The plasma frequency is 1.25 eV at 8° from c, 0.94 along b and 0.77 at 8° from the normal to the bc plane, with a root mean square of 1.00. On their own k-mesh, these sums have 0.36 states per eV and atom at the Fermi level.", "The resistivity times λ is 64.0 × 10⁻¹⁶ Ω m² at 8° from c, 99.8 along b and 143 at 8° from the normal to the bc plane, with a harmonic mean of 91.9."]}, "run_times": {"this_property": ["r²SCAN single point with band energies, 11 runs (9 atoms, 192 k-points): from 12 s (bands at 88 k-points) to 49 s (bands at 1,703 k-points) on 16 vCPUs (AMD EPYC), summing to 5.1 min.", "BoltzTraP2, band interpolation and Boltzmann transport, 4 runs (9 atoms, 9 bands): from 4 s (88 irreducible k-points) to 13 s (1,810 irreducible k-points) on 4 vCPUs (Intel Xeon), summing to 25 s.", "BoltzTraP2, band interpolation and Boltzmann transport (9 atoms, 9 bands, 5,110 irreducible k-points): 61 s on 32 vCPUs (Intel Xeon).", "Together these used 1.9 vCPU-hours."]}}